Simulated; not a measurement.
{"formula": "KMgF3", "space_group": "Pm-3m", "property": "point defect", "of": {"defect": "F vacancy"}, "method": {"name": "DD-RSH-CAM supercell at one k-point, with the atoms held where r²SCAN left them after a search in PBEsol, and corrected for its size", "program": "VASP 6.6.1, with our DFT code for the band gap and the permittivities, and pydefect 0.10.1 for the correction", "known_error": "Seven anion vacancies' levels were 0.2 eV from measured ones on average."}, "notes": ["Charges from +1 to −1 were calculated, in a supercell of 60 atoms whose images lie 9.8 Å apart. There, at one mean-value k-point, away from Γ, VASP relaxed seven defect structures with PBEsol, and then, with r²SCAN, the best at each charge that the defect held. A relaxation stops, often at its first step in the second functional, once it is predicted to gain under 4 meV more in the first or 8 meV in the second, and that gain is counted. One that runs out of steps may have up to 50 meV left. The size correction (after Kumagai and Oba) uses a static permittivity of 6.2.", "In our tests on seven alkali halides, DD-RSH-CAM's gap was within 0.45 eV of the measured one in five, and 0.8 and 1.3 eV too wide in the two fluorides. So this gap may be too wide, and levels may lie nearer one edge or both than is given.", "The remaining notes are on the crystal's structure and ground state.", "The gap of a halide in r²SCAN is typically 25 to 35% too narrow, by our tests."], "values": {"host_band_gap_eV": 14.03, "stable_charges": [1, 0, -1], "transition_levels": [{"charges": "+1/0", "above_valence_band_eV": 10.15, "below_conduction_band_eV": 3.88}, {"charges": "0/-1", "above_valence_band_eV": 11.74, "below_conduction_band_eV": 2.3}]}, "structure": {"cell": {"a": 3.981}, "sites": [["K", "1a", 0, 0, 0], ["Mg", "1b", 0.5, 0.5, 0.5], ["F", "3c", 0, 0.5, 0.5]], "relaxed_in": "r²SCAN", "starting_structure": "a measured one from the Crystallography Open Database"}, "ground_state": {"method": "r²SCAN", "program": "our DFT code", "energy_above_hull_meV_per_atom": 0, "magnetic_order": "none"}, "notes_on_the_results": {"notes": ["VASP then ran DD-RSH-CAM on three of the defect's structures and on the perfect cell, with the atoms held. Those are the states that were stable in r²SCAN or might become so, and the hybrid hasn't tested any other charge. The valence-band top is the perfect cell's highest level, moved by r²SCAN's step from its k-point to the true top, and the gap of 14.0 eV is DD-RSH-CAM's by our DFT code. DD-RSH-CAM's share of exact exchange falls from 100% at short range to 49% at long range, which is the inverse of the crystal's electronic permittivity, and is half way between at 0.3 Å.", "As the Fermi level rises through the gap, the defect's charge goes from +1 to 0, then −1. (+1/0) lies 10.15 eV above the valence-band top and 3.88 eV below the conduction-band bottom. (0/−1) lies 11.74 eV above the valence-band top and 2.30 eV below the conduction-band bottom.", "Counting from the valence-band top, the study from r²SCAN's energies, in HSE06's gap of 9.6 eV, has (+1/0) at 6.97 eV; (0/−1) at 8.59 eV. That puts (+1/0) 2.64 eV and (0/−1) 1.02 eV below HSE06's conduction-band bottom.", "At a charge of +1, its 2 nearest Mg (at first 1.99 Å away) move about 0.2 Å outwards. At a charge of 0, with one unpaired electron and 74% of the atoms' spin on two Mg and four K, its 2 nearest Mg (at first 1.99 Å away) move by under 0.05 Å on average. At a charge of −1, its 2 nearest Mg (at first 1.99 Å away) move about 0.25 Å inwards."]}, "run_times": {"this_property": ["Our DFT code, r²SCAN DFPT permittivity and Born charges with their ground state (5 atoms, 128 k-points, further k-points of its own for the field's response): 8 s on 4 vCPUs (AMD EPYC).", "Our DFT code, RPA@r²SCAN dielectric matrix at one q-point with its ground state (5 atoms, 2×2×2 k-mesh, 566 empty bands, 150 eV screening cutoff): 3 s on 4 vCPUs (AMD EPYC).", "Our DFT code, DD-RSH-CAM single point (5 atoms, 5×5×5 k-mesh): 5 s on 16 vCPUs (AMD EPYC).", "Our DFT code, DD-RSH-CAM's screened stand-in single point with band energies (5 atoms, 5×5×5 k-mesh, bands at 1 k-point): 9 s on 16 vCPUs (AMD EPYC).", "Our DFT code, r²SCAN single point (5 atoms, 128 k-points): 5 s on 4 vCPUs (AMD EPYC).", "Our DFT code, HSE06 single point with band energies (5 atoms, 5×5×5 k-mesh, bands at 1 k-point): 14 s on 16 vCPUs (AMD EPYC).", "Our DFT code, r²SCAN single point with band energies (5 atoms, 250 k-points, bands at 4 k-points): 5 s on 4 vCPUs (AMD EPYC).", "Our DFT code, r²SCAN DFPT Γ-point phonons, permittivity and Born charges with their ground state (5 atoms, 128 k-points, further k-points of its own for the field's response): 13 s on 4 vCPUs (AMD EPYC).", "pydefect, finite-size charge corrections, 8 runs: 2 to 3 s each on 4 vCPUs, summing to 18 s.", "Its runs, timed or not, include those on the perfect crystal, and the semilocal search for the defect's structures."]}}